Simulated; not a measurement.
{"step": "Mo((CH3)3CN)2(N(CH3)2)2* → Mo(CH3C(CH2)(CH3)N)((CH3)3CN)(N(CH3)2)2* + H*", "covered_by": "NH*, 16 in the cell, or 9.1 a nm²", "face": "Mo(110)", "about": "Part of a network of reactions for the thermal atomic layer deposition of Mo on itself. The slab was cut from the crystal at rev-vdW-DF2's lattice (a = 3.149 Å), and is 6.7 Å thick, with its lowest 50% of atoms held. In rev-vdW-DF2's tests of this slab with Cl, CO and an adatom, a finer k-mesh than the energies' moved an energy of adsorption by up to 0.03 eV (1.5%), a wider cell (where the site was the same) by 0.02 eV (0.8%), and more held layers by 0.02 eV (0.9%), where the percentages are of those energies' mean size. ", "method": "Plane-wave PAW DFT in our DFT code. rev-vdW-DF2 made the structures and vibrations, from starts that learned potentials proposed, and r²SCAN+rVV10, optB88-vdW and RPBE are single points on those structures. optB88-vdW is close kin to rev-vdW-DF2, so their agreement shows little. RPBE has no dispersion, so it binds large fragments too weakly, to the slab and to each other. A star marks what is adsorbed. Energies are electronic, with no zero-point energy unless they say so. PET-MAD ran with D3 dispersion. The slab is Mo100, with its lowest 50 atoms held, in a cell of 1.75 nm² by 27.5 Å, with a dipole correction. Its k-mesh is 2×2 shifted for structures and 3×3 for energies, which are extrapolated from a Gaussian smearing of 0.2 eV. Each energy had a search for lower electronic states. rev-vdW-DF2's also tested for a magnet, and the other methods have spin only where it found one. In a bond or a structure the slab's atoms are marked (s) and the layer's (l), and z is from the slab's highest atom under the layer alone. Atoms count as bonded within 1.22 times the sum of their covalent radii plus 0.1 Å, and hollows of different stacking aren't told apart. Wavenumbers are with the slab held still, so by the reduced mass the stretch of a bond to one of its atoms is too low, by up to about half where that atom is much the lighter. The layer is held still too, so the stretch of a heavy atom's bond to one of its light atoms can be several times too low. The layer's copies are spectators, and whatever the equation names is added to them. Every structure has that same count, which stay whole on the slab but are arranged anew, and its energy is taken against the layer alone, as its own search arranged it, which needn't be the lowest way. What is added can squeeze the spectators into the rest of a small cell, which can cost more than on a wide face at this coverage. Only a metal atom that is added, bare or in a complex, may bond to spectators, and not if one of its ligands is their like. Any other bond to one counts as another species, and so as another step. Whether such a layer would form, or last at a process's temperature, isn't tested here. Each reactant and product is at its lowest found, in a cell of its own with the whole layer. But Mo((CH3)3CN)2(N(CH3)2)2* was sought by landing the free molecule, so a lower form may lie behind a barrier. A path may pass through such a form, and the values still count from the given one.", "the_layer_alone_in_rev-vdW-DF2": {"copies_by_their_bonds": {"N to 3 Mo": 11, "N to 4 Mo": 5}}, "search": "The learned potential PET-MAD began 18 scans and 40 guesses with the bonds half made, tried tops in 80 further arrangements of the spectators, and refined the lowest. DFT tried 3 of its lowest paths, and a lower one may exist. Moves between sites, of the spectators too, are taken to be faster than the step.", "known_errors": ["Against 15 barriers of small molecules on Ru, Rh, Ir and NiAl, derived from measurements (three are those of functionals that match molecular beams, one of them RPBE), the mean absolute error was 0.41 eV (46% of the mean size) in rev-vdW-DF2, 0.50 (55%) in r²SCAN+rVV10, 0.35 (39%) in optB88-vdW and 0.16 (18%) in RPBE. On average rev-vdW-DF2 put the 7 from the gas 0.56 eV (77%) too low, the 5 splittings on the surface 0.29 eV (31%) too low and the 3 recombinations 0.28 eV (22%) too high. In rev-vdW-DF2, 29 differences between them of over 0.2 eV (0.87 on average) were 58% off, and 86% had the right sign. So rev-vdW-DF2 missed our pass mark (0.2 eV and 25%, with differences under 50% off and 85% right in sign). RPBE met it. Trends between faces are barely tested. No measured case had a halogen, a precursor or a large ligand, or was on Mo or a silicide.", "In all 26 whole reactions that were checked against tabulated enthalpies (of metal halides, carbonyls and RuO₄), all four methods put the way from the gaseous precursor to the film too far uphill, by a mean 1.6 to 1.9 eV a molecule (47% to 57% of the mean size). Their spread doesn't show this error, and how it's shared among the steps is unknown.", "That check is of clean faces. Among spectators only two values were checked, water's binding among O on Ru and CO's barrier to burning among O on Rh (with 0.44 of a layer, against the measured 0.5), and the mean absolute error was 0.18 eV (20% of the mean size) in rev-vdW-DF2, 0.33 (37%) in r²SCAN+rVV10, 0.18 (21%) in optB88-vdW and 0.27 (30%) in RPBE. These are too few for a pass.", "A lower arrangement may exist. A fragment that is no step's reactant has seldom had such a start.", "Of 161 random states and tops on covered faces, a search twice as long from another seed found one lower by over 0.1 eV for 29 (18%), by 1.12 eV at most, and only a higher one for 25. It found one for 1 of the 2 that had none.", "In 14 random cases with no spin in the narrower cells, VASP's r²SCAN+rVV10 gave the saddles' heights over their two ends within 0.008 eV of this program's on average (1.0% of their mean size), and 0.04 eV at worst."], "outcome": "The top is a saddle that was converged on DFT's forces, with a negative curvature along its mode. DFT relaxations from its two sides gave the structures before and after it. Those could stop at 0.05 eV/Å, so either may be a shelf and no true minimum.", "top_above_the_reactants_eV": {"covered": {"rev-vdW-DF2": 0.46}, "clean": {"rev-vdW-DF2": 0.76, "r²SCAN+rVV10": 0.8, "optB88-vdW": 0.86, "RPBE": 0.95}}, "top_above_the_free_molecule_eV": {"covered": {"r²SCAN+rVV10": -1.24, "optB88-vdW": -0.57, "RPBE": 3.98, "signs": "differ, but only by RPBE's"}, "clean": {"rev-vdW-DF2": -3.92, "r²SCAN+rVV10": -4.48, "optB88-vdW": -3.82, "RPBE": 0.51}}, "rise_of_the_top_from_the_clean_face_eV": {"rev-vdW-DF2": 3.34, "r²SCAN+rVV10": 3.23, "optB88-vdW": 3.26, "RPBE": 3.47, "range": "0.24 eV, 7% of their mean size (0.11 eV without RPBE)", "signs": "agree"}, "rates": {"about": "By transition-state theory, at kT/h over the highest in free energy of the top and the two sides, with no tunnelling, diffusion or count of equivalent paths. Where two fragments meet, a constant is per site, and is to be multiplied by both coverages. The adsorbate's atoms vibrate harmonically on a rigid slab, with imaginary modes and those under 50 cm⁻¹ raised to that, which understates the entropy of what is loosely bound. They leave out the layer's own vibrations and the entropy of its arrangements. The products apart have no energy here, so no rise to them is counted.", "°C": [200, 300, 400], "forward": {"rev-vdW-DF2_zero_point_change_to_the_top_eV": -0.01, "rev-vdW-DF2_prefactor_over_the_top_at_300_°C_per_s": "2.5e+07", "log10_rate_constant_per_s": {"rev-vdW-DF2": [2.7, 3.4, 3.9], "r²SCAN+rVV10": [7.2, 7.1, 7.1], "optB88-vdW": [-0.9, 0.4, 1.4], "RPBE": [-28.2, -22.1, -17.8], "range": [35.4, 29.2, 24.9], "range_without_RPBE": [8.1, 6.7, 5.7]}}, "from_the_gas": {"about": "Of an ideal gas that is trapped at every collision, and then either leaves or takes this step, on 15 sites a nm². It assumes a free way to where the path begins, which may be a ready hole in the layer, so the real chance may be orders of magnitude lower.", "collisions_per_site_and_s_at_10_Pa": [4500.0, 4100.0, 3700.0], "log10_chance_per_collision_if_the_way_in_is_free": {"rev-vdW-DF2": [-5.9, -7.0, -7.7], "r²SCAN+rVV10": [0.0, -1.2, -2.8], "optB88-vdW": [-6.1, -7.2, -7.9], "RPBE": [-54.5, -47.1, -41.9], "range": [54.5, 45.9, 39.1], "range_without_RPBE": [6.1, 6.0, 5.1]}}}, "in_rev-vdW-DF2": {"apart": {"Mo((CH3)3CN)2(N(CH3)2)2*": "it lies clear of the slab"}, "along_the_path": {"before": {"eV_against_the_top_on_the_structures_mesh": -0.5, "parting_C16–H18_Å": 1.09, "bonded": "Mo to 3 Mo; N to 1 Mo (×3)"}, "top": {"eV_against_the_top_on_the_structures_mesh": 0.0, "parting_C16–H18_Å": 1.48, "bonded": "Mo to 3 Mo; C to 1 Mo; H to 3 Mo; N to 1 Mo (×3)"}, "after": {"eV_against_the_top_on_the_structures_mesh": -0.37, "parting_C16–H18_Å": 2.16, "bonded": "Mo to 3 Mo; C to 1 Mo; H to 3 Mo; N to 1 Mo (×3)"}}, "at_the_top": {"bonds_to_the_slab_Å": {"Mo1–Mo(s)": [2.9, 3.04, 3.08], "C16–Mo(s)": [2.41], "H18–Mo(s)": [1.83, 2.11, 2.17], "N29–Mo(s)": [2.07], "N34–Mo(s)": [2.29], "N43–Mo(s)": [2.37]}, "own_bonds_Å": {"C2–C6": 1.55, "C6–C7": 1.54, "C6–C11": 1.54, "Mo1–N15": 1.82, "C6–N15": 1.45, "C16–C20": 1.52, "C20–C21": 1.53, "C20–C25": 1.53, "Mo1–N29": 1.92, "C20–N29": 1.5, "Mo1–N34": 2.08, "C30–N34": 1.47, "N34–C35": 1.48, "Mo1–N43": 2.1, "C39–N43": 1.48, "N43–C44": 1.47}, "bader_charge_e": -1.09, "bader_charges_e": {"Mo1": 1.73, "C2": 0.02, "C6": 0.39, "C7": 0.03, "C11": 0.03, "N15": -1.04, "C16": -0.21, "C20": 0.33, "C21": 0.01, "C25": 0.02, "N29": -1.12, "C30": 0.3, "N34": -1.07, "C35": 0.29, "C39": 0.27, "N43": -1.09, "C44": 0.3}, "work_function_eV": {"the_layer_alone": 3.08, "with_it": 2.81}, "wavenumbers_cm-1": "933i 53 56 78 88 98 114 119 121 143 155 171 195 206 214 221 227 231 235 242 250 253 265 274 277 281 292 301 304 312 321 339 344 363 370 381 401 407 414 454 475 491 501 515 525 540 543 545 656 705 774 820 878 883 884 886 899 910 914 924 939 977 994 999 1003 1006 1010 1050 1055 1063 1099 1100 1104 1112 1116 1127 1165 1174 1177 1180 1194 1198 1216 1319 1334 1335 1339 1363 1365 1366 1390 1393 1395 1395 1401 1410 1419 1421 1422 1424 1427 1431 1433 1434 1439 1443 1445 1450 1453 1463 1465 1586 2892 2903 2910 2921 2930 2938 2939 2941 2948 2953 2962 2974 2984 2986 2993 2995 3002 3006 3008 3012 3025 3028 3029 3032 3039 3043 3047 3050 3067", "to_the_nearest_spectators_Å": ["H19–H(l) 1.97", "H32–H(l) 1.97", "H46–H(l) 2.04"], "structure_Å": "Mo1 0.00 0.00 2.46; C2 0.70 -1.14 6.33; H3 0.77 -1.03 7.42; H4 1.67 -1.52 5.97; H5 -0.07 -1.89 6.10; C6 0.37 0.24 5.70; C7 -0.90 0.78 6.39; H8 -1.19 1.75 5.97; H9 -0.72 0.91 7.47; H10 -1.75 0.09 6.26; C11 1.55 1.18 6.03; H12 1.28 2.23 5.84; H13 2.43 0.93 5.43; H14 1.81 1.09 7.09; N15 0.13 0.12 4.27; C16 -3.85 -1.97 2.23; H17 -3.85 -3.03 2.48; H18 -3.05 -2.20 1.01; H19 -4.86 -1.60 2.46; C20 -2.76 -1.23 3.00; C21 -3.33 0.06 3.60; H22 -2.56 0.62 4.13; H23 -4.14 -0.17 4.31; H24 -3.75 0.69 2.79; C25 -2.27 -2.15 4.13; H26 -3.10 -2.40 4.80; H27 -1.48 -1.66 4.71; H28 -1.87 -3.08 3.71; N29 -1.64 -0.91 2.07; C30 2.73 -0.93 2.99; H31 2.57 -0.93 4.08; H32 2.97 0.09 2.67; H33 3.58 -1.59 2.76; N34 1.53 -1.40 2.30; C35 1.11 -2.63 3.01; H36 0.96 -2.42 4.08; H37 1.91 -3.39 2.90; H38 0.18 -3.02 2.58; C39 -1.10 2.65 2.74; H40 -1.99 2.19 2.31; H41 -1.16 3.73 2.54; H42 -1.11 2.49 3.83; N43 0.14 2.07 2.17; C44 1.26 2.67 2.92; H45 1.00 2.72 3.99; H46 2.16 2.06 2.80; H47 1.48 3.68 2.55; Mo(s) -1.33 -1.28 0.05; Mo(s) 0.59 1.34 -0.03; Mo(s) 1.39 -1.25 0.02; Mo(s) -4.22 -1.28 -0.05; Mo(s) -3.30 -3.95 -0.14; H(l) -5.88 0.02 1.99; H(l) 4.83 0.38 2.08; H(l) 3.83 3.03 2.16"}}, "notes": ["Mo((CH3)3CN)2(N(CH3)2)2* is bound differently on the clean face (Mo to 4 Mo; N to 1 Mo (×4)), so the two faces' values are of unlike states.", "In RPBE the reactant lies above the free molecule at this structure, so barriers and rates from that state mean little there."], "doubts": ["The barrier to getting through the layer from the gas has no estimate here, and may be what limits this step.", "Some of these results are doubtful; see the notes after them."], "notes_on_the_results": {"doubts": ["On PET-MAD 9 of 56 starts of Mo((CH3)3CN)2(N(CH3)2)2* broke up, so it may split where it reaches the slab, as most of those starts put it in a ready hole in the layer. Its state is only the lowest that stayed whole."]}, "run_times": ["a search for a fragment's layers with the learned potential PET-MAD (158 atoms): 1,638 s on 16 vCPUs (AMD EPYC).", "anneals by molecular dynamics, and relaxations with a learned potential, and not DFT (132 atoms): 91 s on one shared H100.", "relaxations with a learned potential, and not DFT (132 atoms): 2 s on one shared H100.", "rev-vdW-DF2 relaxation of a slab in our DFT code, 5 runs (132 atoms): 108 to 345 s each on 16 vCPUs (AMD EPYC, Intel Xeon).", "rev-vdW-DF2 single point on a slab in our DFT code, with a search for lower electronic states, 2 runs (132 atoms): 95 to 400 s each on 16 vCPUs (AMD EPYC).", "a search for a fragment's poses with the learned potential PET-MAD (147 atoms): 1,526 s on 16 vCPUs (AMD EPYC).", "a search for a step's saddles with the learned potential PET-MAD, 2 runs (147 to 179 atoms): 1,020 to 2,257 s each on 16 vCPUs (AMD EPYC).", "a search for a fragment's poses among spectators with the learned potential PET-MAD (179 atoms): 2,258 s on 16 vCPUs (AMD EPYC).", "rev-vdW-DF2 search for a saddle and its ends in our DFT code, with the learned potential PET-MAD choosing the steps (179 atoms): 5,377 s on 16 vCPUs (AMD EPYC).", "a run of our DFT code that needed more memory, 2 runs (132 to 179 atoms): 400 to 903 s each on 16 vCPUs (AMD EPYC, Intel Xeon).", "rev-vdW-DF2 single point on a slab in our DFT code, with a search for lower electronic states, 2 runs (132 to 179 atoms): 460 to 717 s each on 32 vCPUs (Intel Xeon).", "r²SCAN+rVV10 single point on a slab in our DFT code, with a search for lower electronic states, 2 runs (132 to 179 atoms): 609 to 1,024 s each on 16 vCPUs (AMD EPYC, Intel Xeon).", "optB88-vdW single point on a slab in our DFT code, with a search for lower electronic states, 2 runs (132 to 179 atoms): 213 to 240 s each on 16 vCPUs (AMD EPYC, Intel Xeon).", "RPBE single point on a slab in our DFT code, with a search for lower electronic states, 2 runs (132 to 179 atoms): 140 to 148 s each on 16 vCPUs (AMD EPYC).", "rev-vdW-DF2 force constants of an adsorbate by finite differences in our DFT code, 8 runs (179 atoms): 1,294 to 5,955 s each on 16 vCPUs (AMD EPYC, Intel Xeon)."]}